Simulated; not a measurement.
{"formula": "In3AsSe6", "space_group": "P-1", "property": "point defect", "of": {"defect": "N on Se's site", "site": ["Se", "2i", 0.2898, 0.3358, 0.8579]}, "method": {"name": "r²SCAN+rVV10 supercell at one k-point, searched from several starting structures in PBEsol, corrected for its size, and set against HSE06's band edges", "program": "VASP 6.6.1, with our DFT code for the band edges and the permittivity, and pydefect 0.10.1 for the correction", "known_error": "Twenty-four acceptors' levels were 0.26 eV from measured ones on average, and mostly too deep, and localised holes were up to 0.8 eV too deep; formation energies were 0.5 eV off for Schottky and Frenkel pairs, nearly all in halides, and a like calculation of neutral oxygen vacancies was 0.8 eV off."}, "notes": ["Charges from +1 to −1 were calculated, in a supercell of 60 atoms whose images lie 12.1 Å apart. There, at one mean-value k-point, away from Γ, VASP relaxed twelve defect structures with PBEsol, and then, with r²SCAN+rVV10, the best at each charge that the defect held. A relaxation stops, often at its first step in the second functional, once it is predicted to gain under 4 meV more in the first or 8 meV in the second, and that gain is counted. One that runs out of steps may have up to 50 meV left. The size correction (after Kumagai and Oba) uses a static permittivity of 13.2 to 18.9 by axis. Of three sites it is on the one that is lowest at a charge of −1, by 0.14 and 0.16 eV in PBEsol. Its other charges were started only there, and on another site its levels may differ. Of the six sites that Se has, only three were calculated.", "N₂ is taken as no richer than at 1000 K and 1 bar, and all else is at 0 K.", "Only the nearest neighbours are listed, so longer bonds may be left out."], "caution": "Some of these results are doubtful; see the notes after them.", "structure": {"cell": {"a": 4.043, "b": 11.41, "c": 12.851, "alpha": 108.5, "beta": 92.4, "gamma": 102.27}, "sites": [["In", "2i", 0.0411, 0.1721, 0.1185], ["In", "2i", 0.2369, 0.6769, 0.2775], ["In", "2i", 0.347, 0.6409, 0.6429], ["As", "2i", 0.1261, 0.0899, 0.7663], ["Se", "2i", 0.0459, 0.192, 0.3383], ["Se", "2i", 0.2651, 0.5461, 0.4054], ["Se", "2i", 0.2572, 0.9506, 0.0939], ["Se", "2i", 0.2898, 0.3358, 0.8579], ["Se", "2i", 0.2704, 0.9144, 0.3806], ["Se", "2i", 0.3694, 0.6657, 0.8599]], "relaxed_in": "r²SCAN+rVV10", "starting_structure": "a calculated one from the Alexandria database"}, "values": {"host_band_gap_eV": 1.41, "stable_charges": [0, -1], "further_charges_may_be_stable": true, "transition_levels": [{"charges": "0/-1", "above_valence_band_eV": 0.28, "below_conduction_band_eV": 1.13, "kind": "hole localised at the defect"}], "formation_energy_with_fermi_level_at_valence_band_top_eV": {"+1": 3.47, "0": 3.25, "-1": 3.53}, "formation_energy_with_fermi_level_in_mid_gap_eV": 2.82, "growth_for_these_energies": {"favours_the_defect": "most", "chemical_potentials_from_elements_at_0_K_eV": {"N": -1.03, "Se": -0.23}, "in_equilibrium_with": ["the phases into which the crystal would decompose, in its place", "elemental As", "N₂ gas at 1000 K and 1 bar", "solid As₂Se₃ from the Materials Project"]}, "unpaired_electrons": {"0": 1, "-1": 0}, "capture_of_a_carrier": {"charge_before": 0, "captures": "electron", "zero_phonon_line_eV": 1.13, "relaxation_energy_eV": 0.63, "mean_phonon_energy_meV": 27, "huang_rhys_factor": 23.5, "classical_barrier_to_nonradiative_capture_eV": 0.1, "emission_peak_if_radiative_eV": 0.5, "emission_width_at_300_K_eV": 0.44}}, "ground_state": {"method": "r²SCAN+rVV10", "program": "our DFT code", "energy_above_hull_meV_per_atom": 35, "magnetic_order": "none"}, "notes_on_the_results": {"notes": ["Aligned by the mean electrostatic potential, HSE06's valence-band top lies 0.20 eV below r²SCAN+rVV10's, and its conduction-band bottom 0.18 eV above r²SCAN+rVV10's, whose gap is 1.04 eV with the supercell's settings. Unless it is said below, a deep level stays put while those edges move, so its depth changes by that edge's shift.", "At the level (0/−1) the hole is localised on and around one Se (one with 2 As and 1 In neighbours). Its energy is taken from the orbital that it empties, in the distorted cell with that orbital filled, since r²SCAN would spread it out, and moves with the valence-band top from r²SCAN to HSE06. It isn't known whether the defect can turn positive, since no starting structure put a second hole into the first one's distortion.", "At a charge of −1, it has 1 As at 1.81 Å and 2 In at 2.14 Å, where Se had 1 As at 2.60 Å and 2 In at 2.64 Å, and lies 0.9 Å off the site. At a charge of 0 the defect has the localised hole. 38% of its orbital is on one Se, with 36% on one N nearby. The Se's 2 bonds to As, of 2.43 to 2.74 Å, change by between −0.03 and +0.54 Å, and its bond to In, of 2.67 Å, hardly changes. The Se moves 0.54 Å relative to those neighbours. Another bond of 2.68 Å, between one As and one Se, shortens by 0.19 Å.", "At a charge of +1 it or the atoms near it can rearrange, but the best such structure that was found misses being stable by 0.22 eV where it comes nearest: it has 1 Se at 1.91 Å and 2 In at 2.18 Å, where Se had 1 As at 2.60 Å and 2 In at 2.64 Å (of which 1 As is now 4.36 Å away), and lies 1.5 Å off the site.", "These energies put the crystal 35 meV per atom above its competing phases of other formulas, so it is taken as level with them, which narrows the chemical potentials' range or fixes them.", "At a charge of 0 the defect can capture an electron from the conduction-band bottom, which frees 1.13 eV. The atoms then move, by 6.5 amu^½ Å in mass-weighted distance, and give 0.63 eV to phonons, so the emission peaks at 0.50 eV. Of that relaxation, 0.11 eV is the correction for the cell's size, mostly for the ions' polarisation beyond it. The motion and its forces are only those within the cell. By the forces that set off that motion, the phonons' mean energy is 27 meV, and so the Huang–Rhys factor is 24. That makes the band 0.31 eV wide at half its height in the cold, and 0.44 eV at 300 K. The two states' parabolas cross 0.10 eV up, which is the classical barrier to capture without light. Any error in HSE06's gap passes into these energies. Stiff modes rule the phonons' mean energy, so the Huang–Rhys factor is a lower bound. In our tests in GaN, this method's emission peaks were 0.15 to 0.9 eV too low.", "The remaining notes are on the crystal's structure and ground state.", "The crystal's relaxation moved far from the starting structure.", "The crystal's strongest bonds, judged by their lengths, formed layers before its relaxation, and now form a three-dimensional network.", "At its size, the gap in r²SCAN+rVV10 is typically 20 to 40% too narrow, by our tests, and can be under half the real one."]}, "run_times": {"this_property": ["Our DFT code, r²SCAN single point, 2 runs (20 atoms): 23 s (20 k-points) and 40 s (90 k-points) on 4 vCPUs.", "Our DFT code, r²SCAN single point with band energies, 3 runs (20 atoms, 20 k-points): from 16 s (bands at 30 k-points) to 25 s (bands at 75 k-points) on 16 vCPUs, summing to 66 s.", "Our DFT code, r²SCAN single point with band energies, 2 runs (20 atoms): 33 s (48 k-points, bands at 4 k-points) and 1.9 min (20 k-points, bands at 61 k-points) on 4 vCPUs.", "Our DFT code, HSE06 single point with band energies (20 atoms, 24 k-points, bands at 6 k-points): 3.7 min on 32 vCPUs (AMD EPYC).", "Our DFT code, r²SCAN DFPT Γ-point phonons, permittivity and Born charges with their ground state (20 atoms, 32 k-points, further k-points of its own for the field's response): 5.3 min on 16 vCPUs (Intel Xeon).", "pydefect, finite-size charge corrections, 14 runs: 2 to 4 s each on 4 vCPUs, summing to 33 s.", "Its runs, timed or not, include those on the perfect crystal, and any on an element, but not those behind its hull of competing phases."]}}